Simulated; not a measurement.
{"formula": "Y2Mg2In", "space_group": "Cmmm", "property": "a calculation that gave no result", "of": {"calculation": "magnetocrystalline anisotropy", "settings": {"functional": "r2SCAN", "self-consistent": false}}, "method": {"name": "magnetocrystalline anisotropy, for the crystal as relaxed in r²SCAN", "program": "dft"}, "notes": ["The remaining notes are on the crystal's structure and ground state.", "r²SCAN can give a metal moments that are too large, or that the real one lacks, and can choose the wrong order."], "caution": "The crystal's structure or ground state is in some doubt; see the notes after the results.", "structure": {"cell": {"a": 4.935, "b": 15.276, "c": 3.465}, "sites": [["Y", "4i", 0, 0.1103, 0], ["Mg", "4j", 0, 0.2995, 0.5], ["In", "2c", 0.5, 0, 0.5]], "relaxed_in": "r²SCAN", "starting_structure": "a calculated one from the Alexandria database"}, "ground_state": {"method": "r²SCAN", "program": "dft", "energy_above_hull_meV_per_atom": 103, "magnetic_order": "ferromagnetic", "kind_of_order_is_decided_in_this_method": false}, "notes_on_the_results": {"notes": ["The anisotropy is not settled, since the spins' response to spin–orbit coupling could not be solved.", "The remaining notes are on the crystal's structure and ground state.", "The magnetic order is undecided, since the lowest states are too close to rank with confidence."]}, "run_times": {"this_calculation": ["r²SCAN single point with force-theorem magnetic anisotropy, stopped by an error (5 atoms, 288 k-points, spin-polarised): 28 s on 16 vCPUs (Intel Xeon)."]}}